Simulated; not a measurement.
{"formula": "Mn2PdO6", "space_group": "C2/m", "property": "one free layer's structure and bands, and the energy to peel it off the crystal", "method": {"name": "r²SCAN+U+rVV10 (U = 1.7 eV on Mn), with HSE06 for the gap that is marked so", "program": "dft", "known_error": "Layers with moments or a Hubbard U are all but untested against measurement, and in our tests of r²SCAN+rVV10 on others its exfoliation energies lay within the wide scatter of measurements for three crystals and 35% under the one measurement for a fourth, the gaps of 11 monolayers were on average a fifth narrower than tunnelling spectra give on a substrate (which itself narrows them), and the ionisation energies of three dichalcogenides were within 0.15 eV of the usual values on a substrate, so that with the narrow gaps their affinities came out 0.4 to 0.6 eV too large, while wide-gap BN's ionisation energy was 1.5 eV too small. Those tests were all without HSE06."}, "notes": ["The gap is called direct or indirect in the zone of the layer's magnetic cell.", "X lies along the layer's a, and Y along its b.", "The layer's gap and levels depend on the Hubbard U, and on the program: in our tests on three such layers, two programs' gaps differed by 0.03 to 0.5 eV.", "The layer's values leave out spin–orbit coupling.", "The free layer keeps the order of spins that it has within the crystal, and no other was tried.", "The shortest contact between the crystal's layers is O–O.", "The layer was relaxed with about 14 Å of vacuum between its images, keeping its symmetry, and wasn't tested for distortions or unstable vibrations. Its cell is converged to about 0.3% by its stress, with any steps made between relaxations in fixed cells.", "The space group and the ground state are the bulk crystal's, as are the sizes of the errors in the later notes, though their warnings about the method hold for the layer too.", "The remaining notes are on the crystal's structure and ground state.", "In our tests on oxides, the gap in r²SCAN with a U missed measured ones by 0.5 eV on average, and was about as often too wide as too narrow.", "r²SCAN+U+rVV10 can choose the wrong magnetic order, or give one to a crystal that really has none."], "caution": "Some of these results are doubtful; see the notes after them.", "structure": {"free_layer": {"layer_group_in_its_standard_setting": "c2/m11", "cell": {"a": 2.909, "b": 15.187, "gamma": 90.0}, "columns": ["element", "x", "y", "height_Å", "moment_within_its_sphere_μB"], "atoms": [["Mn", 0.0, 0.8312, -0.005, 2.7], ["Mn", 0.5, 0.3312, -0.005, -2.7], ["Mn", 0.0, 0.1688, 0.005, -2.7], ["Mn", 0.5, 0.6688, 0.005, 2.7], ["Pd", 0.0, 0.5, 0.0, 0.0], ["Pd", 0.5, 0.0, 0.0, 0.0], ["O", 0.0, 0.0614, -0.988, 0.04], ["O", 0.5, 0.5614, -0.988, -0.04], ["O", 0.0, 0.3839, -0.962, 0.05], ["O", 0.5, 0.8839, -0.962, -0.05], ["O", 0.0, 0.7224, -0.941, -0.05], ["O", 0.5, 0.2224, -0.941, 0.05], ["O", 0.0, 0.2776, 0.941, 0.05], ["O", 0.5, 0.7776, 0.941, -0.05], ["O", 0.0, 0.6161, 0.962, -0.05], ["O", 0.5, 0.1161, 0.962, 0.05], ["O", 0.0, 0.9386, 0.988, -0.04], ["O", 0.5, 0.4386, 0.988, 0.04]], "relaxed_in": "r²SCAN+U+rVV10 (U = 1.7 eV on Mn)"}, "bulk_crystal": {"cell": {"a": 12.155, "b": 2.918, "c": 5.533, "beta": 98.15}, "sites": [["Mn", "4i", 0.331, 0, 0.6625], ["Pd", "2a", 0, 0, 0], ["O", "4i", 0.1646, 0, 0.1114], ["O", "4i", 0.1748, 0, 0.5642], ["O", "4i", 0.4887, 0, 0.7531]], "relaxed_in": "r²SCAN+U+rVV10 (U = 1.7 eV on Mn)", "starting_structure": "a calculated one from the Alexandria database"}}, "values": {"exfoliation_energy_meV_per_Å2": 22.7, "exfoliation_energy_meV_per_atom": 56, "layer_band_gap_eV": 2.26, "layer_gap_is_direct": null, "layer_least_direct_gap_eV": 2.3, "layer_least_direct_gap_at": "Y", "layer_band_gap_hse06_eV": 3.63, "layer_ionisation_energy_eV": 8.42, "layer_electron_affinity_eV": 6.15, "layer_magnetic_order": "antiferromagnetic", "layer_thickness_between_outermost_nuclei_Å": 1.98, "layer_strain_when_freed_percent": -0.3, "layer_spacing_in_the_crystal_Å": 4.37, "shortest_contact_between_layers_Å": 2.85}, "ground_state": {"method": "r²SCAN+U+rVV10", "program": "dft", "energy_above_hull_meV_per_atom": 75, "magnetic_order": "antiferromagnetic"}, "notes_on_the_results": {"notes": ["The layer's gap comes out indirect, with its valence top at Y and its conduction bottom at a point 0.5 of the way from Γ to X, but by under 0.1 eV, too little for the method to settle.", "In HSE06, by the DFT code, at the same positions and without spin–orbit coupling, the layer's gap is 3.63 eV. The crystal's gap in HSE06 is 3.12 eV.", "The cell given is the layer's magnetic one, with 2 times the area of its chemical cell."]}, "run_times": {"this_property": ["r²SCAN+U+rVV10 single point, 9 runs (18 atoms, spin-polarised): from 11 s (112 k-points) to 18 s (16 k-points, cell with vacuum) on 16 vCPUs (AMD EPYC), summing to 2.1 min.", "r²SCAN+U+rVV10 relaxation in a fixed cell, 4 runs (18 atoms, 16 k-points, spin-polarised, cell with vacuum): from 18 s (4 steps) to 25 s (5 steps) on 16 vCPUs (AMD EPYC), summing to 85 s.", "r²SCAN+U+rVV10 single point with band energies, 2 runs (18 atoms, 16 k-points, spin-polarised, cell with vacuum): 32 s (bands at 40 k-points) and 41 s (bands at 50 k-points) on 16 vCPUs (AMD EPYC).", "HSE06 single point with band energies (18 atoms, 10 k-points, bands at 3 k-points, spin-polarised, cell with vacuum): 51 s on 32 vCPUs (AMD EPYC).", "HSE06 single point with band energies (18 atoms, 40 k-points, bands at 3 k-points, spin-polarised): 45 s on 16 vCPUs (AMD EPYC).", "Together these used 1.9 vCPU-hours."]}}